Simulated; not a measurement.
{"formula": "Nb2O5", "space_group": "C2/c", "property": "point defect", "of": {"defect": "C on Nb's site"}, "method": {"name": "HSE06 supercell at one k-point, with the atoms relaxed from where r²SCAN left them after a search in PBEsol, and corrected for its size, with r²SCAN's changes of energy in a larger supercell of 168 atoms", "program": "VASP 6.6.1, with our DFT code for the band gap and the permittivities, and pydefect 0.10.1 for the correction", "known_error": "This sort of defect wasn't checked systematically, but donors' levels deeper than 0.1 eV were 0.3 eV from measured ones on average, and anion vacancies' 0.5 eV; those tests had no larger supercell and no relaxation in the hybrid. This method failed a later check on impurities of many sorts, though it would have passed without the cases in Ge. It missed 11 of 52 measured levels, and we allowed at most a fifth. With each missed one put at a band edge, it was off by 17% of the gap on average, and a guess of mid-gap by 24%. That leaves out 54 more, which it hadn't settled or hadn't been run for. Of the 33 in hosts other than Ge it missed 2, and was off by 9%, against that guess's 24%."}, "notes": ["Charges from +3 to −1 were calculated, in a supercell of 70 atoms whose images lie 9.7 Å apart. There, at one mean-value k-point, away from Γ, VASP relaxed 56 defect structures with PBEsol, and then, with r²SCAN, the best at each charge that the defect held. A relaxation stops, often at its first step in the second functional, once it is predicted to gain under 4 meV more in the first or 8 meV in the second, and that gain is counted. One that runs out of steps may have up to 50 meV left. The size correction (after Kumagai and Oba) uses a static permittivity of 17 to 58 by axis.", "Each charge's spin was chosen at a k-point that splits degenerate levels, and in PBEsol unless another came close there, so a higher one may be the true one. Only the nearest neighbours are listed, so longer bonds may be left out.", "In such a compound of Nb, HSE06's gap may be too wide as well as too narrow, and the levels' depths err with it.", "The remaining notes are on the crystal's structure and ground state.", "In a wide-gap oxide of Ti, V, Nb, Ta, Mo or W, the gap in r²SCAN is typically 0 to 15% below the measured edge of absorption, by our tests."], "structure": {"cell": {"a": 12.795, "b": 4.893, "c": 5.579, "beta": 104.56}, "sites": [["Nb", "8f", 0.1403, 0.2423, 0.251], ["O", "4e", 0, 0.1058, 0.25], ["O", "8f", 0.1099, 0.4453, 0.9733], ["O", "8f", 0.2055, 0.07, 0.6281]], "relaxed_in": "r²SCAN", "starting_structure": "a measured one from the Crystallography Open Database"}, "values": {"host_band_gap_eV": 4.1, "stable_charges": [3, -1], "transition_levels": [{"charges": "+3/-1", "above_valence_band_eV": 1.86, "below_conduction_band_eV": 2.24}]}, "ground_state": {"method": "r²SCAN", "program": "our DFT code", "energy_above_hull_meV_per_atom": 0, "magnetic_order": "none"}, "notes_on_the_results": {"notes": ["VASP then relaxed the perfect cell and five of the defect's structures in HSE06, on the same lattice. The perfect cell's atoms moved by up to 0.05 Å, which gained 0.19 eV, and the defect's structures were given the same moves beforehand. The valence-band top is the perfect cell's highest level, moved by r²SCAN's step from its k-point to the true top. The gap of 4.10 eV is HSE06's by our DFT code on r²SCAN's structure, plus the 0.03 eV by which relaxing widened it at the cell's k-point.", "With r²SCAN, VASP also relaxed the states that are stable or nearly so in a larger supercell, of 168 atoms whose images lie 12.8 Å apart, and corrected them likewise. That changed their energies by +0.38 eV at +3, +0.15 eV at +2, −0.03 eV at +1, −0.03 eV at 0 and 0.00 eV at −1. HSE06 wasn't run in that cell, and its energies at those charges are given the same changes.", "As the Fermi level rises through the gap, the defect's charge goes from +3 to −1. (+3/−1) lies 1.86 eV above the valence-band top and 2.24 eV below the conduction-band bottom. It takes more than one electron at once (negative U), and there the charge +2 lies 0.11 eV higher, +1 lies 0.38 eV higher and 0 lies 0.75 eV higher.", "Counting from the valence-band top, the study from r²SCAN's energies, in HSE06's gap of 4.07 eV on r²SCAN's structure, has (+3/−1) at 1.75 eV.", "At a charge of −1, it has 3 O at 1.25 to 1.33 Å, where Nb had 5 O at 1.78 to 2.12 Å (of which 2 O are now 2.80 to 3.11 Å away), and lies 1.0 Å off the site. At a charge of +3, with two unpaired electrons and 95% of the atoms' spin on two O, it has 3 O at 1.27 to 1.30 Å, where Nb had 5 O at 1.78 to 2.12 Å (of which 3 O are now 2.60 to 3.01 Å away), and lies 1.6 Å off the site, and one O atom has moved 1.4 Å off its site, and two O have formed a bond of 1.21 Å.", "At a charge of +1 it can rearrange, but the best such structure that was found misses being stable by 0.38 eV where it comes nearest: it has 3 O at 1.25 to 1.33 Å, where Nb had 5 O at 1.78 to 2.12 Å (of which 2 O are now 2.83 to 2.92 Å away), and lies 1.0 Å off the site, and 2 O atoms have moved 0.7 to 0.8 Å off their sites, and two O have formed a bond of 1.40 Å.", "The defect's own relaxation in HSE06 gained 0.06 eV at +3, 0.03 eV at +2, 0.03 eV at +1, 0.08 eV at 0 and 0.03 eV at −1.", "The functionals r²SCAN, HSE06 and DD-RSH-CAM agree that this defect can turn positive (a donor level) or negative (an acceptor level), and that it is stable at a charge of +3 and −1. A level counts here however deep it is, and needn't dope the crystal. Further charges may be stable in DD-RSH-CAM. The one level that can be compared is (+3/−1): r²SCAN, HSE06 and DD-RSH-CAM put it 43%, 45% and 53% of the way up their gaps, and differ by 10% of the gap. These results aren't independent: each hybrid starts from r²SCAN's structures and spins and tries no other charge, and r²SCAN takes HSE06's band edges."]}, "run_times": {"this_property": ["Our DFT code, r²SCAN single point (14 atoms, 60 k-points): 4 s on 4 vCPUs (AMD EPYC).", "Our DFT code, HSE06 single point with band energies (14 atoms, 36 k-points, bands at 7 k-points): 54 s on 16 vCPUs (AMD EPYC).", "Our DFT code, r²SCAN single point with band energies (14 atoms, 120 k-points, bands at 4 k-points): 5 s on 4 vCPUs (AMD EPYC).", "Our DFT code, r²SCAN DFPT Γ-point phonons, permittivity and Born charges with their ground state (14 atoms, 60 k-points, further k-points of its own for the field's response): 16 s on 16 vCPUs (AMD EPYC).", "pydefect, finite-size charge corrections, 65 runs: 1 to 3 s each on 4 vCPUs, summing to 2.4 min.", "Its runs, timed or not, include those on the perfect crystal, and the semilocal search for the defect's structures."]}}